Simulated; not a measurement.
{"formula": "C9H6CoN8O2", "space_group": "C2", "property": "relaxed structure and formation energy", "method": {"name": "r²SCAN+rVV10", "program": "dft", "known_error": "On molecular and organic crystals with hydrogen in our tests, none with a Hubbard U, it put 14 formation energies 0.1 eV per atom below their measured enthalpies, and made volumes 5% too small, on average. Its competing phases and elements may have used one too. Put on one zero, their energies agreed within 0.13 meV per atom in nine of ten, but about one magnetic run in fifty ended in another state."}, "notes": ["The hull is built from a list of measured and predicted phases of these elements, in the same method. Most of those were relaxed by a learned potential and then loosely by DFT, which in a few left the potential's cell as it was.", "In our tests the cohesive energies of 22 transition metals missed by 0.4 eV per atom on average, and a compound carries its elements' errors in proportion.", "The formation energy leaves out zero-point energy, which matters with so much hydrogen.", "An organic compound can lie far above the hull and still keep, since its bonds change only over high barriers.", "The groups are judged by their atoms' distances, and leave out bonds to metals.", "A label such as Co1 counts that element's sites, in the structure's order.", "The formation energy is relative to ferromagnetic fcc Co (lower in r²SCAN+rVV10 than its usual form), graphite, O₂ molecules, N₂ molecules and H₂ molecules.", "Our list of phases has no other structure of this formula, so none was compared.", "Its gap is called direct or indirect in the zone of the magnetic cell, which is twice as large as the crystal's primitive cell and folds its bands.", "Without a U, the gap in r²SCAN+rVV10 of a compound with moments on an open d shell can be several times too narrow.", "r²SCAN+rVV10 can choose the wrong magnetic order, or give one to a crystal that really has none."], "caution": "Some of these results are doubtful; see the notes after them.", "values": {"formation_energy_eV_per_atom": 0.078, "energy_above_hull_meV_per_atom": 402, "cohesive_energy_eV_per_atom": 5.02, "band_gap_eV": 1.48, "gap_is_direct": true, "least_direct_gap_eV": 1.48, "density_g_per_cm3": 1.94, "volume_Å3_per_atom": 10.42, "magnetic_order": "antiferromagnetic", "kind_of_order_is_decided_in_this_method": false, "net_moment_μB_per_formula_unit": 0.0, "covalent_groups_of_non_metals_per_formula_unit": {"C2N3": 2, "C5H6N2O2": 1}, "dimensions_of_bonding": 2, "is_polar": true, "nearest_neighbours_Å": {"C–H": 1.08, "C–N": 1.16, "O–N": 1.28, "C–C": 1.37, "Co–O": 2.02, "Co–N": 2.06}, "neighbours": {"Co1": "6 N at 2.06 to 2.21 Å [CoN₆ octahedron, angles 87 to 93°]", "Co2": "2 O at 2.02 Å and 4 N (2 at 2.10 and 2 at 2.11 Å) [CoO₂N₄ octahedron, angles 87 to 94°]", "C1 and C2": "2 N (1 at 1.16 to 1.17 and 1 at 1.31 Å) (173° apart)", "C3 and C4": "2 N at 1.17 to 1.28 Å (172° apart)", "C5, C6 and C8": "1 H at 1.08 Å, 1 N at 1.35 to 1.36 Å and 1 C at 1.37 Å (N–C–C 120 to 121°)", "C7": "2 C at 1.37 and 1.47 Å and 1 N at 1.38 Å", "C9": "3 H at 1.09 Å and 1 C at 1.47 Å", "O1": "1 N at 1.31 Å and 1 Co at 2.02 Å (N–O–Co 120°)", "O2": "1 N at 1.28 Å", "N1 and N2": "2 C at 1.31 Å (122 to 123° apart) and 1 Co at 2.19 to 2.21 Å", "N3, N4, N5 and N6": "1 C at 1.16 to 1.17 Å and 1 Co at 2.06 to 2.11 Å (C–N–Co 142 to 158°)", "N7": "2 C at 1.28 Å (128° apart)", "N8 and N9": "1 O at 1.28 to 1.31 Å and 2 C at 1.35 to 1.38 Å", "H1, H2, H3, H4, H5 and H6": "1 C at 1.08 to 1.09 Å"}, "lowest_mixture_of_other_formulas": [{"formula": "C3H6N6", "space_group": "P2_1/c", "share_of_atoms": 0.385, "formation_energy_eV_per_atom": -0.23}, {"formula": "C", "share_of_atoms": 0.256}, {"formula": "NH4CH2O2N", "space_group": "Ibam", "share_of_atoms": 0.141, "formation_energy_eV_per_atom": -0.731, "structure_is_from": "the Materials Project"}, {"formula": "N2", "space_group": "P4_2/mnm", "share_of_atoms": 0.128, "formation_energy_eV_per_atom": -0.047, "structure_is_from": "the Materials Project"}, {"formula": "Co3O4", "space_group": "Fd-3m", "share_of_atoms": 0.09, "formation_energy_eV_per_atom": -1.409, "structure_is_from": "the Materials Project"}], "energy_above_that_mixture_meV_per_atom": 402}, "structure": {"cell": {"a": 15.966, "b": 9.404, "c": 7.512, "beta": 106.04}, "sites": [["Co", "2a", 0, 0.0036, 0], ["Co", "2b", 0, 0.505, 0.5], ["C", "4c", 0.0025, 0.703, 0.1537], ["C", "4c", 0.0029, 0.3048, 0.1542], ["C", "4c", 0.106, 0.973, 0.7079], ["C", "4c", 0.1114, 0.9734, 0.4048], ["C", "4c", 0.1942, 0.3623, 0.8293], ["C", "4c", 0.2079, 0.3152, 0.5337], ["C", "4c", 0.2435, 0.2454, 0.9002], ["C", "4c", 0.2411, 0.7, 0.398], ["C", "4c", 0.2382, 0.7052, 0.9034], ["O", "4c", 0.1315, 0.5119, 0.5871], ["O", "4c", 0.1792, 0.5513, 0.1555], ["N", "2a", 0, 0.2383, 0], ["N", "2a", 0, 0.7703, 0], ["N", "4c", 0.0044, 0.6573, 0.2989], ["N", "4c", 0.005, 0.3505, 0.2996], ["N", "4c", 0.087, 0.0023, 0.843], ["N", "4c", 0.0977, 0.0034, 0.2479], ["N", "4c", 0.1351, 0.931, 0.5736], ["N", "4c", 0.1764, 0.3966, 0.6485], ["N", "4c", 0.2241, 0.6624, 0.2162], ["H", "4c", 0.1696, 0.4335, 0.916], ["H", "4c", 0.1923, 0.3506, 0.3916], ["H", "4c", 0.2227, 0.1124, 0.1104], ["H", "4c", 0.1697, 0.6787, 0.8437], ["H", "4c", 0.2557, 0.7936, 0.8275], ["H", "4c", 0.21, 0.6348, 0.4803]], "relaxed_in": "r²SCAN+rVV10", "before_relaxation": {"source": "a measured one from the Crystallography Open Database", "space_group": "C2", "cell": {"a": 16.539, "b": 9.606, "c": 7.5, "beta": 105.78}, "sites": [["Co", "2a", 0, 0, 0], ["Co", "2b", 0, 0.5021, 0.5], ["C", "4c", 0.0007, 0.7024, 0.1538], ["C", "4c", 0.0029, 0.2985, 0.1529], ["C", "4c", 0.1086, 0.9778, 0.7107], ["C", "4c", 0.1118, 0.9793, 0.4094], ["C", "4c", 0.1909, 0.3626, 0.8276], ["C", "4c", 0.2092, 0.3216, 0.5353], ["C", "4c", 0.2403, 0.2515, 0.9002], ["C", "4c", 0.241, 0.7111, 0.3958], ["C", "4c", 0.2427, 0.7115, 0.9024], ["O", "4c", 0.1298, 0.5078, 0.5827], ["O", "4c", 0.1815, 0.5644, 0.1529], ["N", "2a", 0, 0.2291, 0], ["N", "2a", 0, 0.7725, 0], ["N", "4c", 0.0032, 0.6529, 0.2928], ["N", "4c", 0.0039, 0.3479, 0.2941], ["N", "4c", 0.0861, 0.0001, 0.8402], ["N", "4c", 0.0933, 0.0026, 0.2539], ["N", "4c", 0.1419, 0.9409, 0.5801], ["N", "4c", 0.1748, 0.3963, 0.6481], ["N", "4c", 0.2262, 0.6724, 0.2146], ["H", "4c", 0.1679, 0.4163, 0.9047], ["H", "4c", 0.1989, 0.3457, 0.411], ["H", "4c", 0.2053, 0.1906, 0.1253], ["H", "4c", 0.207, 0.6309, 0.8789], ["H", "4c", 0.2153, 0.7871, 0.8257], ["H", "4c", 0.2166, 0.6607, 0.4734]]}}, "measured": ["Measured at an unlisted temperature: a = 16.539 Å, b = 9.606 Å, c = 7.500 Å and β = 105.78° (Inorganic Chemistry, 2003; COD 4314043). The relaxed volume is 5.5% smaller. In the measured cell, the relaxed fractional coordinates put every atom but H within 0.14 Å of its measured place, and every H within 0.81 Å. A measured place of H is often rough, above all where it was found with X-rays, which hardly see H and put it too near the atom that it is bonded to."], "notes_on_the_results": {"notes": ["DFT reaches this structure both by itself and after a learned potential has taken the relaxation's first steps. No distortion of lower symmetry was looked for, except any that an order of spins or orbitals brings, so the crystal may be unstable against one.", "The lowest orders lie so close that the rougher and the final runs rank them differently, so the kind of order isn't decided.", "Its volume ends 5% smaller than in the measured structure from which it began. The calculation leaves out thermal and zero-point expansion.", "The strongest bonds, judged by their lengths, form layers, and the shortest contact between those is O–H at 2.03 Å. Between atoms other than H it is C–N at 3.04 Å.", "In its magnetic order, a distortion shifts atoms by up to 0.03 Å, which is averaged out in the structure that is given."]}, "run_times": {"relaxation_and_ground_state": ["The learned potential PET-OMat, first guess at the structure, which DFT may not use (52 atoms): 35 s on 4 vCPUs (AMD EPYC).", "r²SCAN+rVV10 single point, 36 runs: from 12 s (52 atoms, 12 k-points, light settings) to 3.2 min (104 atoms, 32 k-points, spin-polarised, light settings) on 16 vCPUs (AMD EPYC), summing to 26 min.", "r²SCAN+rVV10 relaxation, 15 runs (spin-polarised): from 36 s (52 atoms, 24 k-points, 2 steps) to 21 min (104 atoms, 48 k-points, 9 steps) on 16 vCPUs (AMD EPYC), summing to 72 min.", "r²SCAN+rVV10 relaxation (104 atoms, 24 k-points, spin-polarised, 2 steps): 9.3 min on 16 vCPUs (AMD EPYC).", "r²SCAN+rVV10 single point with band energies, 2 runs (104 atoms, 40 k-points, spin-polarised): 7.1 min (bands at 74 k-points) and 8.8 min (bands at 33 k-points) on 16 vCPUs (AMD EPYC).", "Together these used 33 vCPU-hours."]}}